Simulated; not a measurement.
{"formula": "CuCo2(AsO4)2", "space_group": "P-1", "property": "lattice thermal conductivity", "of": {"temperature_K": 300}, "method": {"name": "the phonons' Boltzmann equation with three-phonon, four-phonon and isotope scattering but none by spins, and wave-like tunnelling between branches, on forces from r²SCAN+U", "program": "The DFT code, phono3py 4.13 and FourPhonon 1.3, with our own scripts for the force constants", "known_error": "In our test of r²SCAN near 300 K on 44 crystals that are bonded in three dimensions, it lay typically 13% above single crystals' measured values and 50% above polycrystals', and one in ten was off by a factor of 2. None of those was a metal or a magnet, or held hydrogen."}, "notes": ["The crystal is taken as perfectly ordered, and any mixing of its elements on one kind of site, as in a solid solution, would usually lower the conductivity, and greatly if their masses differ widely.", "The conductivity is a mean over directions, for the perfect lattice as it is at 0 K, whether or not that survives to this temperature.", "The force constants were fitted to the forces in 70 randomly displaced supercells, with Born charges found by perturbation theory with PBEsol+U, on the crystal as relaxed in that, with a U of 3.32 eV on Co and 7 eV on Cu.", "The forces are those of the antiferromagnetic state that was calculated, at 0 K. Heat that the spins carry is left out, and so is their scattering of phonons. That scattering would lower the lattice's part, above all where the spins are disordered. In our test at 300 K, MnF₂, MnO and MnTe, and NiO and Fe₂O₃ with a U, came out at 0.7 to 1.4 times their measured conductivities, but Cr₂O₃ at 3.4 times.", "The strongest bonds set the cubic forces' share, which says little of a loosely held atom.", "The carriers' medians are weighted by the heat that each mode carries, and that of the free path needn't be the product of the other two. These medians follow whichever modes still carry the heat, so more scattering can raise them.", "Branches are counted from the lowest at each wavevector.", "The phonons' mesh has 693 wavevectors, and a listed mode's share of the heat is that of all its equivalent wavevectors together. The modes nearest Γ also stand for the longer waves that the mesh misses, so their shares, and those of the lowest frequencies, depend on the mesh.", "Tunnelling between branches is in the conductivity, and is left out of the shares of the heat and of the medians.", "An element's sites are numbered in the order in which the structure lists them.", "The heat capacity and the diffusivity too are the vibrations' alone.", "Wavevectors q are in the reciprocal axes of the conventional cell.", "The remaining notes are on the crystal's structure and ground state.", "r²SCAN+U can choose the wrong magnetic order, or give one to a crystal that really has none."], "caution": "The crystal's structure or ground state is in some doubt; see the notes after the results.", "structure": {"cell": {"a": 5.038, "b": 5.325, "c": 6.673, "alpha": 70.48, "beta": 86.47, "gamma": 68.42}, "sites": [["Cu", "1a", 0, 0, 0], ["Co", "2i", 0.2774, 0.2358, 0.3226], ["As", "2i", 0.3655, 0.3575, 0.7837], ["O", "2i", 0.1402, 0.6907, 0.6595], ["O", "2i", 0.2336, 0.2054, 0.0147], ["O", "2i", 0.3108, 0.6323, 0.1629], ["O", "2i", 0.405, 0.1521, 0.6281]], "relaxed_in": "r²SCAN+U (U = 2.3 eV on Co)", "starting_structure": "a calculated one from the Open Quantum Materials Database"}, "values": {"conductivity_W_per_m_K": 7.4, "conductivity_by_axis_W_per_m_K": {"a": 9.0, "b": 7.7, "c": 6.5}, "principal_conductivities_W_per_m_K": [5.0, 7.5, 9.7], "isotopically_pure_conductivity_W_per_m_K": 7.4, "conductivity_in_100_nm_grains_W_per_m_K": 4.9, "conductivity_by_axis_within_one_100_nm_grain_W_per_m_K": {"a": 5.8, "b": 5.1, "c": 4.4}, "frequency_below_which_heat_is_carried_in_100_nm_grains_cm-1": {"50%": 76, "90%": 186}, "percent_of_heat_by_the_lowest_three_branches_in_100_nm_grains": 67, "lattice_thermal_diffusivity_mm2_per_s": 2.9, "isochoric_heat_capacity_MJ_per_m3_K": 2.54, "heat_carriers": {"median_free_path_nm": 42, "median_speed_km_per_s": 2.7, "median_lifetime_ps": 12, "percent_of_heat_capacity_that_carries_half_the_heat": 1.1}, "frequency_below_which_heat_is_carried_cm-1": {"50%": 61, "90%": 157}, "percent_of_heat_by_frequency_cm-1": {"0 to 25": 12, "25 to 50": 29, "50 to 75": 23, "75 to 100": 13, "100 to 125": 7, "125 to 150": 5, "150 to 175": 4, "175 to 200": 2, "200 to 225": 1, "over 225": 4}, "percent_of_heat_by_branch": {"1": 28, "2": 28, "3": 21, "4": 4, "5": 3, "6": 3, "7 to 39": 13}, "modes_that_carry_the_most_heat": [{"branch": 3, "at": "q = (1/11, 0, 0)", "equivalent_wavevectors": 2, "frequency_cm-1": 41, "speed_km_per_s": 6.4, "lifetime_ps": 29, "percent_of_heat": 2.0}, {"branch": 2, "at": "q = (0, 0, 1/7)", "equivalent_wavevectors": 2, "frequency_cm-1": 24, "speed_km_per_s": 3.5, "lifetime_ps": 81, "percent_of_heat": 2.0}, {"branch": 2, "at": "q = (1/11, 0, 0)", "equivalent_wavevectors": 2, "frequency_cm-1": 21, "speed_km_per_s": 3.2, "lifetime_ps": 110, "percent_of_heat": 1.9}, {"branch": 3, "at": "q = (1/11, 1/9, 0)", "equivalent_wavevectors": 2, "frequency_cm-1": 44, "speed_km_per_s": 5.5, "lifetime_ps": 29, "percent_of_heat": 1.7}, {"branch": 2, "at": "q = (0, 1/9, 0)", "equivalent_wavevectors": 2, "frequency_cm-1": 25, "speed_km_per_s": 3.5, "lifetime_ps": 66, "percent_of_heat": 1.6}, {"branch": 1, "at": "q = (1/11, 0, 0)", "equivalent_wavevectors": 2, "frequency_cm-1": 17, "speed_km_per_s": 2.6, "lifetime_ps": 140, "percent_of_heat": 1.6}, {"branch": 3, "at": "q = (0, 1/9, 0)", "equivalent_wavevectors": 2, "frequency_cm-1": 40, "speed_km_per_s": 5.3, "lifetime_ps": 25, "percent_of_heat": 1.4}, {"branch": 1, "at": "q = (0, 1/9, 0)", "equivalent_wavevectors": 2, "frequency_cm-1": 21, "speed_km_per_s": 2.7, "lifetime_ps": 98, "percent_of_heat": 1.4}], "heat_capacity_weighted_anharmonic_linewidth_percent_of_frequency": 1.7, "cubic_forces_at_classical_thermal_displacements_percent_of_harmonic": 16, "four_phonon_percent_of_heat_carrying_phonons_scattering": 7, "tunnelling_percent_of_conductivity": 4}, "ground_state": {"method": "r²SCAN+U", "program": "dft", "energy_above_hull_meV_per_atom": 0, "magnetic_order": "antiferromagnetic"}, "notes_on_the_results": {"notes": ["The direction of the lowest principal value lies 24° from the normal to a and b.", "The conductivity would be 8% higher without four-phonon scattering, and 1% lower in the relaxation-time approximation.", "Our own correction for the longest sound waves, which phono3py's mesh samples poorly, gives 13% of the conductivity.", "The grains' walls are taken to scatter every phonon. The conductivity in grains includes 0.29 W/(m K) of tunnelling, which was calculated again with the walls' scattering added to the modes' widths. The values by axis within one grain include tunnelling.", "Tunnelling isn't calculated again for the mean values without four-phonon scattering and with one isotope of each element, but is held at 0.28 W/(m K).", "By the fitted force constants, the lowest optical mode at Γ is 102 cm⁻¹, moving the atoms mostly along b, with 46% of its kinetic energy on O (23% on O1 and 19% on O4), 27% on As and 27% on Co; and the lowest mode of the waves that double the cell, at q = (0, 0, 1/2), is 46 cm⁻¹, with 31% of its kinetic energy on As, 29% on Co, 23% on O and 17% on Cu. A mode can be low because its atoms are heavy, so these shares needn't show which atom is held most loosely.", "A separate calculation of its harmonic spectrum, by frozen waves, found no imaginary mode at its own wavevectors.", "The remaining notes are on the crystal's structure and ground state.", "The crystal has moments on Cu, which has no U, and in our tests on such compounds the gap in r²SCAN+U was typically a third of HSE06's."]}, "run_times": {"this_property": ["Drawing of randomly displaced supercells: 3 s on 4 vCPUs (Intel Xeon).", "r²SCAN+U single point, 74 runs (spin-polarised): from 62 s (78 atoms, 2×2×2 k-mesh) to 5.0 min (130 atoms, 12 k-points) on 16 vCPUs (AMD EPYC), summing to 3.2 h.", "PBEsol+U single point, 3 runs (26 atoms, spin-polarised): from 10 s (32 k-points) to 32 s (160 k-points) on 16 vCPUs (AMD EPYC), summing to 52 s.", "PBEsol+U search for the lowest filling of the orbitals (26 atoms, 9 k-points, spin-polarised, light settings): 76 s on 4 vCPUs (AMD EPYC).", "PBEsol+U relaxation (26 atoms, 32 k-points, spin-polarised, 6 steps): 19 s on 16 vCPUs (AMD EPYC).", "PBEsol+U single point with band energies, 3 runs (26 atoms, 160 k-points, spin-polarised): from 27 s (bands at 15 k-points) to 47 s (bands at 131 k-points) on 16 vCPUs (AMD EPYC), summing to 1.8 min.", "PBEsol+U DFPT permittivity and Born charges with their ground state (26 atoms, 72 k-points, 480-point k-mesh for the field's response in a reduced basis, spin-polarised): 18 min on 32 vCPUs (Intel Xeon).", "phono3py and FourPhonon, phonon Boltzmann transport with three-phonon scattering and randomly sampled four-phonon processes, after a fit of force constants to given forces (13 atoms, 693 three-phonon q-points): 10 min on 16 vCPUs (AMD EPYC).", "Together these used 64 vCPU-hours."]}}